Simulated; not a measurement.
{"formula": "Ag2ZnGeS4", "space_group": "I-4", "property": "surface energy and band edges", "of": {"face": "(1 0 1)", "terminations": ["half a plane of Ag, with S at 0.84 Å and Zn at 1.26 Å beneath it as cut", "half a plane of Ag, with S at 0.69 Å beneath it as cut"]}, "method": {"name": "r²SCAN on a slab", "program": "dft"}, "notes": ["The cut leaves half of one plane on each side, and a face that ends in a whole plane can have very different values.", "The cut breaks 8.8 Ag–S (2.54 to 2.57 Å) and 2.9 Zn–S (2.33 Å) bonds per nm², for the two new faces together.", "The slab's two sides differ, so its energy and stress are their means, and any pair of numbers is in the order of the terminations.", "The slab is bare and stoichiometric. A learned potential (PET-OMat) chose its cut.", "The remaining notes are on the crystal's structure and ground state.", "r²SCAN puts Cu's and Ag's filled d levels too high, so such a compound's gap is typically 0.6 to 1.1 eV too narrow, and can close."], "caution": "Some of these results are doubtful; see the notes after them.", "values": {"mean_surface_energy_J_per_m2": null, "ionisation_energy_eV": null, "electron_affinity_eV": null}, "structure": {"cell": {"a": 5.743, "c": 10.414}, "sites": [["Ag", "2a", 0, 0, 0], ["Ag", "2c", 0, 0.5, 0.25], ["Zn", "2b", 0, 0, 0.5], ["Ge", "2d", 0, 0.5, 0.75], ["S", "8g", 0.2101, 0.2598, 0.6275]], "relaxed_in": "r²SCAN", "starting_structure": "a calculated one from the Materials Project", "slab": {"atoms": 64, "thickness_A": 20.1, "surface_cell": {"a": 6.6, "b": 10.47, "gamma": 98.8}}}, "ground_state": {"method": "r²SCAN", "program": "dft", "energy_above_hull_meV_per_atom": 0, "magnetic_order": "none"}, "notes_on_the_results": {"notes": ["As cut, the slab has an electric field inside, from a polar cut or from charge that passes between its sides, and it wasn't relaxed. Another termination of this face needn't have one. Such a field tilts a slab's levels, and makes its energy depend on its thickness. So its figures are unreliable, and none is given as a value."], "on_the_method": {"known_error": "None applies, since it gives no value."}}, "run_times": {"this_property": ["The learned potential PET-OMat, first guess at the structure, which DFT may not use (8 atoms): 10 s on 4 vCPUs (AMD EPYC).", "The learned potential PET-OMat, screening and relaxations of candidate slabs, 5 runs (at most 128 atoms): from 43 s (1 face) to 7.5 min (14 faces) on 16 vCPUs, summing to 13 min.", "r²SCAN single point, 27 runs: from 16 s (48 atoms, 4 k-points, cell with vacuum) to 8.3 min (96 atoms, 35 k-points, cell with vacuum) on 16 vCPUs, summing to 42 min.", "r²SCAN single point, 10 runs: from 9 s (8 atoms, 96 k-points) to 28 s (32 atoms, 4 k-points, cell with vacuum) on 4 vCPUs (AMD EPYC), summing to 2.3 min.", "r²SCAN relaxation in a fixed cell, 4 runs (cell with vacuum): from 34 s (32 atoms, 6 k-points, 7 steps) to 92 s (80 atoms, 4 k-points, 7 steps) on 16 vCPUs (AMD EPYC), summing to 3.4 min.", "r²SCAN single point with band energies, 2 runs (cell with vacuum): 96 s (48 atoms, 12 k-points, bands at 20 k-points) and 1.9 min (80 atoms, 6 k-points, bands at 14 k-points) on 16 vCPUs (AMD EPYC).", "r²SCAN single point with band energies, 2 runs (8 atoms, bands at 1 k-point): 6 s (4×4×4 k-mesh) and 8 s (5×5×5 k-mesh) on 4 vCPUs (AMD EPYC).", "HSE06 single point with band energies (8 atoms, 5×5×5 k-mesh, bands at 2 k-points): 30 s on 16 vCPUs (AMD EPYC).", "HSE06 single point, 2 runs (4 k-points, cell with vacuum): 7.1 min (32 atoms) and 60 min (48 atoms) on 16 vCPUs.", "Together these used 35 vCPU-hours.", "These runs were for 9 cuts of its faces together."]}}